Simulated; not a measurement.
{"formula": "AgCrSe2", "space_group": "P-3m1", "property": "electric field gradients and quadrupole couplings", "method": {"name": "r²SCAN", "program": "dft", "known_error": "In our tests on 74 crystals, none a known magnet or with a U, 83 quadrupole couplings lay typically 10% from the measured ones, but small ones can be far off, and in four salts with nearly degenerate d orbitals Fe's Mössbauer splittings were mostly 1.6 to 3 times too large."}, "notes": ["The gradients are for atoms at rest. Vzz is the tensor's principal value of largest size. A coupling is the size of eQVzz/h, for the isotope's tabulated quadrupole moment Q (Stone, IAEA, INDC(NDS)-0833, 2021).", "The gradients are those of the magnetic state, whose order, uneven filling of the orbitals or slight distortion can give a site a gradient or an asymmetry that the structure's symmetry forbids. Where it makes a site's atoms differ, the largest is given. An NQR line leaves out the hyperfine field of that order, which would split it.", "The remaining notes are on the crystal's structure and ground state.", "The crystal lies 15 meV per atom above another structure of this formula, a measured one (COD 9012117) in space group R3m.", "r²SCAN can choose the wrong magnetic order, or give one to a crystal that really has none."], "caution": "The crystal's structure or ground state is in some doubt; see the notes after the results.", "values": {"sites": {"Ag": {"Vzz_1e21_V_per_m2": -2.56, "asymmetry": 0.0}, "Cr": {"Vzz_1e21_V_per_m2": 0.98, "asymmetry": 0.0, "Vzz_axis": "along c", "isotope": "53Cr", "quadrupole_coupling_size_MHz": 3.55, "highest_NQR_line_MHz": 1.77}, "Se": {"Vzz_1e21_V_per_m2": -0.34, "asymmetry": 0.0}}}, "structure": {"cell": {"a": 3.749, "c": 6.522}, "sites": [["Ag", "1a", 0, 0, 0], ["Cr", "1b", 0, 0, 0.5], ["Se", "2d", "1/3", "2/3", 0.2879]], "relaxed_in": "r²SCAN", "starting_structure": "a calculated one from the Open Quantum Materials Database"}, "ground_state": {"method": "r²SCAN", "program": "dft", "energy_above_hull_meV_per_atom": 15, "magnetic_order": "ferromagnetic"}, "notes_on_the_results": {"notes": ["By Löwdin's projections, Cr's d orbitals hold 4.74 electrons, and dxy + dx²−y² − (dxz + dyz)/2 − dz² is +0.01, with z along the axis of Vzz. These counts move charge from anions to cations, so they compare only between sites with like neighbours, and to about 0.03 electron. A positive imbalance makes Vzz more positive, but uneven p orbitals, which aren't counted, often outweigh it.", "The remaining notes are on the crystal's structure and ground state.", "The gap depends on the magnetic order: on the k-points of the final runs in r²SCAN, an order with opposed spins at +2.5 meV per Cr has a gap about 0.3 eV wider than the given order's.", "Calculated moments can open a gap as narrow as this crystal's in one that is really a metal, as r²SCAN's do in TaSe₂, though a real gap may also be wider."]}, "run_times": {"this_property": ["r²SCAN single point with electric field gradients (4 atoms, 576 k-points, spin-polarised): 24 s on 4 vCPUs (Intel Xeon).", "r²SCAN single point (4 atoms, 576 k-points, spin-polarised): 25 s on 4 vCPUs (Intel Xeon).", "Together these used 3.3 vCPU-minutes."]}}